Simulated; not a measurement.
{"formula": "MgNb2O6", "space_group": "Pbcn", "property": "point defect", "of": {"defect": "interstitial H"}, "method": {"name": "HSE06 supercell at one k-point, with the atoms relaxed from where r²SCAN left them after a search in PBEsol, and corrected for its size, with r²SCAN's changes of energy in a larger supercell of 288 atoms", "program": "VASP 6.6.1, with our DFT code for the band gap and the permittivities, and pydefect 0.10.1 for the correction", "known_error": "This sort of defect wasn't checked systematically, but donors' levels deeper than 0.1 eV were 0.3 eV from measured ones on average, and anion vacancies' 0.5 eV; those tests had no larger supercell and no relaxation in the hybrid."}, "notes": ["Charges from +1 to −1 were calculated, in a supercell of 144 atoms whose images lie 11.4 Å apart. There, at one mean-value k-point, away from Γ, VASP relaxed 22 defect structures with PBEsol, and then, with r²SCAN, the best at each charge that the defect held. A relaxation stops, often at its first step in the second functional, once it is predicted to gain under 4 meV more in the first or 8 meV in the second, and that gain is counted. One that runs out of steps may have up to 50 meV left. The size correction (after Kumagai and Oba) uses a static permittivity of 14 to 32 by axis.", "Only its likeliest places were calculated, so a lower one may have been missed. Only the nearest neighbours are listed, so longer bonds may be left out.", "In such a compound of Nb, HSE06's gap may be too wide as well as too narrow, and the levels' depths err with it.", "The remaining notes are on the crystal's structure and ground state.", "In a wide-gap oxide of Ti, V, Nb, Ta, Mo or W, the gap in r²SCAN is typically 0 to 15% below the measured edge of absorption, by our tests."], "values": {"host_band_gap_eV": 5.31, "stable_charges": [1, 0], "transition_levels": [{"charges": "+1/0", "above_valence_band_eV": 4.11, "below_conduction_band_eV": 1.2}], "capture_of_a_carrier": {"charge_before": 0, "captures": "hole", "zero_phonon_line_eV": 4.11, "relaxation_energy_eV": 1.03, "mean_phonon_energy_meV": 88, "huang_rhys_factor": 11.7, "classical_barrier_to_nonradiative_capture_eV": 2.3, "emission_peak_if_radiative_eV": 3.08, "emission_width_at_300_K_eV": 0.73}}, "structure": {"cell": {"a": 14.218, "b": 5.716, "c": 5.028}, "sites": [["Mg", "4c", 0, 0.1655, 0.25], ["Nb", "8d", 0.1597, 0.3161, 0.748], ["O", "8d", 0.0793, 0.1154, 0.5904], ["O", "8d", 0.0958, 0.3948, 0.0714], ["O", "8d", 0.2444, 0.375, 0.4202]], "relaxed_in": "r²SCAN", "starting_structure": "a measured one from the Crystallography Open Database"}, "ground_state": {"method": "r²SCAN", "program": "our DFT code", "energy_above_hull_meV_per_atom": 0, "magnetic_order": "none"}, "notes_on_the_results": {"notes": ["VASP then relaxed the perfect cell and three of the defect's structures in HSE06, on the same lattice. The perfect cell's atoms moved by up to 0.03 Å, which gained 0.37 eV, and the defect's structures were given the same moves beforehand. The valence-band top is the perfect cell's highest level, moved by r²SCAN's step from its k-point to the true top. The gap of 5.31 eV is HSE06's by our DFT code on r²SCAN's structure, plus the 0.11 eV by which relaxing widened it at the cell's k-point.", "With r²SCAN, VASP also relaxed the states that are stable or nearly so in a larger supercell, of 288 atoms whose images lie 15.2 Å apart, and corrected them likewise. That changed their energies by 0.00 eV at +1, −0.02 eV at 0 and +0.02 eV at −1. HSE06 wasn't run in that cell, and its energies at those charges are given the same changes.", "As the Fermi level rises through the gap, the defect's charge goes from +1 to 0. (+1/0) lies 4.11 eV above the valence-band top and 1.20 eV below the conduction-band bottom. No negative state was found to be stable in the gap (though the crossing (0/−1) lies only 0.02 eV inside the conduction band).", "Counting from the valence-band top, the study from r²SCAN's energies, in HSE06's gap of 5.20 eV on r²SCAN's structure, has (+1/0) at 4.21 eV; (0/−1) at 5.03 eV.", "At a charge of +1, it has 1 O at 0.99 Å. At a charge of 0, with one unpaired electron and 85% of the atoms' spin on one Nb, it has 1 O at 0.99 Å.", "At a charge of −1 it can rearrange, but the best such structure that was found misses being stable by 0.02 eV where it comes nearest: it has 1 Nb at 1.69 Å.", "The defect's own relaxation in HSE06 gained 0.03 eV at +1, 0.08 eV at 0 and 0.03 eV at −1.", "From H₂ gas at 1000 K and 1 bar, whatever else that would form, H⁺ costs −2.73 eV with the Fermi level at the valence-band top.", "At a charge of 0 the defect can capture a hole from the valence-band top, which frees 4.11 eV. The atoms then move, by 1.5 amu^½ Å in mass-weighted distance, and give 1.03 eV to phonons, so the emission peaks at 3.08 eV. Of that relaxation, 0.25 eV is the correction for the cell's size, mostly for the ions' polarisation beyond it. The motion and its forces are only those within the cell. By the forces that set off that motion, the phonons' mean energy is 88 meV, and so the Huang–Rhys factor is 12. That makes the band 0.71 eV wide at half its height in the cold, and 0.73 eV at 300 K. The two states' parabolas cross 2.3 eV up, which is the classical barrier to capture without light. Any error in HSE06's gap passes into these energies. Stiff modes rule the phonons' mean energy, so the Huang–Rhys factor is a lower bound. In our one test, HSE06 put the emission of C in GaN 0.6 eV too low."]}, "run_times": {"this_property": ["Our DFT code, r²SCAN single point (36 atoms, 24 k-points): 10 s on 4 vCPUs (AMD EPYC 9R45).", "Our DFT code, HSE06 single point with band energies (36 atoms, 18 k-points, bands at 6 k-points): 3.7 min on 16 vCPUs (AMD EPYC).", "Our DFT code, r²SCAN single point with band energies (36 atoms, 50 k-points, bands at 4 k-points): 7 s on 16 vCPUs (AMD EPYC).", "Our DFT code, r²SCAN DFPT Γ-point phonons, permittivity and Born charges with their ground state (36 atoms, 24 k-points, further k-points of its own for the field's response): 1.8 min on 16 vCPUs (Intel Xeon).", "pydefect, finite-size charge corrections, 28 runs: 2 to 5 s each on 4 vCPUs, summing to 73 s.", "Its runs, timed or not, include those on the perfect crystal, and the semilocal search for the defect's structures."]}}